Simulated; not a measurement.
{"formula": "GaAl4Sb5", "space_group": "Imm2", "property": "point defect", "of": {"defect": "Sb on Ga's site"}, "method": {"name": "r²SCAN+rVV10 supercell at one k-point, searched from several starting structures in PBEsol, corrected for its size, and set against HSE06's band edges", "program": "VASP 6.6.1, with our DFT code for the band edges and the permittivity, and pydefect 0.10.1 for the correction", "known_error": "This sort of defect wasn't checked systematically, but donors' levels deeper than 0.1 eV were 0.4 eV from measured ones on average, and anion vacancies' 0.6 eV; formation energies were 0.5 eV off for Schottky and Frenkel pairs, nearly all in halides, and a like calculation of neutral oxygen vacancies was 0.8 eV off."}, "notes": ["Charges from +2 to −2 were calculated, in a supercell of 50 atoms whose images lie 10.7 Å apart. There, at one mean-value k-point, away from Γ, VASP relaxed 17 defect structures with PBEsol, and then, with r²SCAN+rVV10, the best at each charge that the defect held. A relaxation stops, often at its first step in the second functional, once it is predicted to gain under 4 meV more in the first or 8 meV in the second, and that gain is counted. One that runs out of steps may have up to 50 meV left. The size correction (after Kumagai and Oba) uses a static permittivity of 12.2 to 12.3 by axis.", "The remaining notes are on the crystal's structure and ground state.", "The gap in r²SCAN+rVV10 is typically 20 to 30% too narrow, by our tests.", "With spin–orbit coupling a gap in r²SCAN+rVV10 is usually too narrow, so it needn't be nearer the real one than the gap without."], "caution": "Some of these results are doubtful; see the notes after them.", "values": {"host_band_gap_eV": 1.6, "stable_charges": [2, 1, 0, -2], "transition_levels": [{"charges": "+2/+1", "above_valence_band_eV": 0.42, "below_conduction_band_eV": 1.18}, {"charges": "+1/0", "above_valence_band_eV": 0.84, "below_conduction_band_eV": 0.76}, {"charges": "0/-2", "above_valence_band_eV": 1.53, "below_conduction_band_eV": 0.07}], "formation_energy_with_fermi_level_at_valence_band_top_eV": {"+2": 0.36, "+1": 0.78, "0": 1.62, "-1": 3.49, "-2": 4.67}, "formation_energy_with_fermi_level_in_mid_gap_eV": 1.58, "growth_for_these_energies": {"favours_the_defect": "most", "chemical_potentials_from_elements_at_0_K_eV": {"Sb": 0.0, "Ga": -0.41}, "in_equilibrium_with": ["elemental Sb", "solid AlSb from the Materials Project"]}, "opposite_growth": {"chemical_potentials_from_elements_at_0_K_eV": {"Sb": -0.41, "Ga": 0.0}, "in_equilibrium_with": ["elemental Ga", "solid AlSb from the Materials Project"], "adds_to_formation_energy_eV": 0.83}, "unpaired_electrons": {"+2": 0, "+1": 1, "0": 0, "-2": 0}, "capture_of_a_carrier": {"charge_before": 0, "captures": "hole", "zero_phonon_line_eV": 0.84, "relaxation_energy_eV": 0.07, "mean_phonon_energy_meV": null, "huang_rhys_factor": null, "classical_barrier_to_nonradiative_capture_eV": null, "emission_peak_if_radiative_eV": 0.77, "emission_width_at_300_K_eV": 0.14}}, "structure": {"cell": {"a": 4.35, "b": 21.729, "c": 6.142}, "sites": [["Ga", "2a", 0, 0, 0], ["Al", "4d", 0, 0.1996, 0.0005], ["Al", "4d", 0, 0.4004, 0.0001], ["Sb", "2b", 0, 0.5, 0.7476], ["Sb", "4d", 0, 0.0994, 0.7503], ["Sb", "4d", 0, 0.2999, 0.7506]], "relaxed_in": "r²SCAN+rVV10", "starting_structure": "a calculated one from the Materials Project"}, "ground_state": {"method": "r²SCAN+rVV10", "program": "our DFT code", "energy_above_hull_meV_per_atom": 1, "magnetic_order": "none"}, "notes_on_the_results": {"notes": ["Aligned by the mean electrostatic potential, HSE06's valence-band top lies 0.19 eV below r²SCAN+rVV10's, and its conduction-band bottom 0.15 eV above r²SCAN+rVV10's, whose gap is 1.26 eV with the supercell's settings. These values leave out spin–orbit coupling, which narrows the ground state's gap by 0.22 eV. Unless it is said below, a deep level stays put while those edges move, so its depth changes by that edge's shift.", "The level (0/−2) takes more than one electron at once (negative U), and there the charge −1 lies 0.34 eV higher.", "At a charge of +2, it has 4 Sb at 2.84 Å, where Ga had 4 Sb at 2.65 Å. At a charge of +1, with one unpaired electron and 79% of the atoms' spin on five Sb, it has 4 Sb at 2.88 to 2.91 Å, where Ga had 4 Sb at 2.65 Å. At a charge of 0, it has 4 Sb at 2.91 to 2.96 Å, where Ga had 4 Sb at 2.65 Å. At a charge of −2, it has 1 Ga at 2.66 Å and 2 Sb at 2.88 Å, where Ga had 4 Sb at 2.65 Å (of which 2 Sb are now 3.26 Å away), and lies 0.7 Å off the site, and one Ga atom has moved 1.2 Å towards the defect's site.", "These energies put the crystal 1 meV per atom above its competing phases of other formulas, which is within the functional's error, so it is taken as level with them, which narrows the chemical potentials' range or fixes them.", "At a charge of 0 the defect can capture a hole from the valence-band top, which frees 0.84 eV. The atoms then move, by 1.9 amu^½ Å in mass-weighted distance, and give 0.07 eV to phonons, so the emission peaks at 0.77 eV. They relax too little within the cell for the phonons' energy to be told from noise, but by a classical estimate the band is 0.14 eV wide at half its height at 300 K. As it came, that energy is 27 meV, for a Huang–Rhys factor of 2.5, which is only for information. The two states' parabolas cross 2.2 eV up, which is the classical barrier to capture without light. Any error in HSE06's gap passes into these energies. With so little relaxation the barrier can't be told from noise either. In our tests in GaN, this method's emission peaks were 0.15 to 0.9 eV too low.", "That near the conduction-band bottom, and at so high a charge, (0/−2) may not lie in the gap at all, given the error of the correction for the cell's size.", "The level (0/−2) lies inside r²SCAN's own conduction band, and would leave the gap if it moved with that edge to HSE06's. Only the nearest neighbours are listed, so longer bonds may be left out."]}, "run_times": {"this_property": ["Our DFT code, r²SCAN single point, 2 runs (10 atoms): 7 s (36 k-points) and 18 s (200 k-points) on 4 vCPUs (Intel Xeon).", "Our DFT code, r²SCAN single point with band energies, 4 runs (10 atoms): from 9 s (36 k-points, bands at 10 k-points) to 20 s (36 k-points, bands at 62 k-points) on 4 vCPUs, summing to 60 s.", "Our DFT code, HSE06 single point with band energies (10 atoms, 64 k-points, bands at 3 k-points): 2.0 min on 16 vCPUs (AMD EPYC).", "Our DFT code, r²SCAN DFPT Γ-point phonons, permittivity and Born charges with their ground state (10 atoms, 64 k-points, 432-point k-mesh for the density and further k-points of its own for the field's response): 2.0 min on 16 vCPUs (AMD EPYC).", "pydefect, finite-size charge corrections, 18 runs: 2 to 3 s each on 4 vCPUs, summing to 38 s.", "Its runs, timed or not, include those on the perfect crystal, and any on an element, but not those behind its hull of competing phases."]}}